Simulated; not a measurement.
{"formula": "Ge5Si11", "space_group": "Cm", "property": "point defect", "of": {"defect": "Si vacancy", "site": ["Si", "2a", 0.9959, 0, 0.4966]}, "method": {"name": "HSE06 supercell at one k-point, with the atoms held where r²SCAN left them after a search in PBEsol, and corrected for its size", "program": "VASP 6.6.1, with our DFT code for the band gap and the permittivities, and pydefect 0.10.1 for the correction"}, "notes": ["Charges from +2 to −4 were calculated, in a supercell of 96 atoms whose images lie 11.7 Å apart. There, at one mean-value k-point, away from Γ, VASP relaxed 24 defect structures with PBEsol, and then, with r²SCAN, the best at each charge that the defect held. A relaxation stops, often at its first step in the second functional, once it is predicted to gain under 4 meV more in the first or 8 meV in the second, and that gain is counted. One that runs out of steps may have up to 50 meV left. The size correction (after Kumagai and Oba) uses a static permittivity of 12.6 to 12.7 by axis. Of three sites it is on the one that is lowest at a charge of 0, by 0.33 and 0.46 eV in PBEsol. Its other charges were started only there, and on another site its levels may differ. Of the 22 sites that Si has, only three were calculated.", "Each charge's spin was chosen at a k-point that splits degenerate levels, and in PBEsol unless another came close there, so a higher one may be the true one."], "caution": "Some of these results are doubtful; see the notes after them.", "values": {"host_band_gap_eV": 1.05, "stable_charges": null, "transition_levels": [{"charges": "+1/0", "above_valence_band_eV": null, "below_conduction_band_eV": null}, {"charges": "0/-1", "above_valence_band_eV": 0.59, "below_conduction_band_eV": 0.46}, {"charges": "-1/-2", "above_valence_band_eV": 0.89, "below_conduction_band_eV": 0.16}]}, "structure": {"cell": {"a": 27.809, "b": 3.895, "c": 13.492, "beta": 113.83}, "sites": [["Ge", "2a", 0, 0, 0], ["Ge", "2a", 0.028, 0, 0.3565], ["Ge", "2a", 0.1241, 0, 0.4375], ["Ge", "2a", 0.4036, 0, 0.1725], ["Ge", "2a", 0.528, 0, 0.6073], ["Ge", "2a", 0.6534, 0, 0.0443], ["Ge", "2a", 0.7478, 0, 0.6263], ["Ge", "2a", 0.7795, 0, 0.4808], ["Ge", "2a", 0.8702, 0, 0.0582], ["Ge", "2a", 0.9038, 0, 0.9169], ["Si", "2a", 0.0295, 0, 0.8557], ["Si", "2a", 0.1222, 0, 0.9321], ["Si", "2a", 0.1537, 0, 0.7935], ["Si", "2a", 0.1549, 0, 0.2944], ["Si", "2a", 0.2475, 0, 0.3697], ["Si", "2a", 0.2467, 0, 0.8731], ["Si", "2a", 0.279, 0, 0.2312], ["Si", "2a", 0.2797, 0, 0.7366], ["Si", "2a", 0.372, 0, 0.3137], ["Si", "2a", 0.3721, 0, 0.8071], ["Si", "2a", 0.4039, 0, 0.6694], ["Si", "2a", 0.497, 0, 0.7498], ["Si", "2a", 0.4976, 0, 0.2463], ["Si", "2a", 0.5304, 0, 0.1109], ["Si", "2a", 0.623, 0, 0.1881], ["Si", "2a", 0.6228, 0, 0.6863], ["Si", "2a", 0.6539, 0, 0.5482], ["Si", "2a", 0.7482, 0, 0.1236], ["Si", "2a", 0.7762, 0, 0.9805], ["Si", "2a", 0.8741, 0, 0.5619], ["Si", "2a", 0.9033, 0, 0.4206], ["Si", "2a", 0.9959, 0, 0.4966]], "relaxed_in": "r²SCAN", "starting_structure": "a calculated one from the Open Quantum Materials Database"}, "ground_state": {"method": "r²SCAN", "program": "our DFT code", "energy_above_hull_meV_per_atom": 7, "magnetic_order": "none"}, "notes_on_the_results": {"notes": ["VASP then ran HSE06 on five of the defect's structures and on the perfect cell, with the atoms held. Those are the states that were stable in r²SCAN or might become so, and the hybrid hasn't tested any other charge. The valence-band top is the perfect cell's highest level, moved by r²SCAN's step from its k-point to the true top, and the gap of 1.0 eV is HSE06's by our DFT code.", "A carrier is widely spread in the hybrid. In so small a cell its exchange with itself and the size correction then make its level too deep, so that isn't settled.", "As the Fermi level rises through the gap, the defect's charge seems to go from +1 to 0, then −1, then −2. (+1/0) isn't settled, and came out 0.17 eV above the valence-band top and 0.88 eV below the conduction-band bottom. (0/−1) lies 0.59 eV above the valence-band top and 0.46 eV below the conduction-band bottom. (−1/−2) lies 0.89 eV above the valence-band top and 0.16 eV below the conduction-band bottom.", "Counting from the valence-band top, the study from r²SCAN's energies, in the same gap, has (0/−1) at 0.58 eV; (−1/−2) at 0.92 eV.", "At a charge of 0, with two unpaired electrons and 60% of the atoms' spin on two Ge and one Si, its nearest Si (at first 2.36 Å away) moves by under 0.05 Å on average, and its 3 nearest Ge (at first 2.40 Å away) move by up to 0.3 Å inwards. At a charge of −1, with one unpaired electron and 39% of the atoms' spin on one Si, its nearest Si (at first 2.36 Å away) moves about 0.15 Å inwards, and its 3 nearest Ge (at first 2.40 Å away) move about 0.3 Å inwards. At a charge of +1, with one unpaired electron and 45% of the atoms' spin on one Ge, its nearest Si (at first 2.36 Å away) moves about 0.2 Å inwards, and its 3 nearest Ge (at first 2.40 Å away) move by up to 0.3 Å inwards. At a charge of −2, with two unpaired electrons and 47% of the atoms' spin on two Ge and one Si, its nearest Si (at first 2.36 Å away) moves about 0.2 Å inwards, and its 3 nearest Ge (at first 2.40 Å away) move about 0.35 Å inwards.", "At a charge of +1 a carrier has a wide orbital, which in so small a cell gains up to 0.07 eV too much by exchange with itself, so it may be bound that much less.", "That near the conduction-band bottom, and at so high a charge, (−1/−2) may not lie in the gap at all, given the error of the correction for the cell's size.", "In r²SCAN another spin lay about as low at a charge of −1 and −2. The hybrid wasn't run with that spin, so such a charge may be more stable than it seems here.", "The remaining notes are on the crystal's structure and ground state.", "At its size, the gap in r²SCAN is typically 20 to 40% too narrow, by our tests, and can be under half the real one."], "on_the_method": {"known_error": "This sort of defect wasn't checked systematically, but donors' levels deeper than 0.1 eV were 0.3 eV from measured ones on average, and anion vacancies' 0.5 eV."}}, "run_times": {"this_property": ["Our DFT code, r²SCAN single point (32 atoms, 20 k-points): 22 s on 4 vCPUs (AMD EPYC).", "Our DFT code, HSE06 single point with band energies (32 atoms, 20 k-points, bands at 3 k-points): 5.2 min on 32 vCPUs (AMD EPYC).", "Our DFT code, r²SCAN single point with band energies (32 atoms, 48 k-points, bands at 4 k-points): 17 s on 16 vCPUs (AMD EPYC).", "Our DFT code, r²SCAN DFPT Γ-point phonons, permittivity and Born charges with their ground state (32 atoms, 80 k-points, further k-points of its own for the field's response): 23 min on 16 vCPUs (AMD EPYC).", "pydefect, finite-size charge corrections, 30 runs: 2 to 4 s each on 4 vCPUs (AMD EPYC), summing to 90 s.", "Its runs, timed or not, include those on the perfect crystal, and the semilocal search for the defect's structures."]}}